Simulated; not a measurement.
{"formula": "TaW", "space_group": "Cmmm", "property": "phonon-limited electrical resistivity", "method": {"name": "Harmonic phonons and their coupling to the electrons by linear response in PBEsol, with spin–orbit coupling, and then the Boltzmann equation, whose result our own script scales to the converged plasma energy", "program": "dft", "known_error": "In our tests on 16 heavy metals it gave 0.6 to 1.3 times the measured resistivities, and typically 0.85 times."}, "notes": ["Its metals are perfectly ordered here, and a real alloy of them may not be. The resistivity is the ordered model's. Scattering by disorder is left out, and can far outweigh the phonons', so the disordered alloy's may be many times higher.", "The mesh of phonons stands for a supercell 11 Å wide. The electrons' smearing of 0.4 eV, with which the phonons were calculated, can hide a weak charge-density wave. For the sums over the Fermi surface, the phonons and their coupling were interpolated onto a much denser mesh.", "The resistivity that is given without an axis is the inverse of the conductivity's mean over directions, the mean free path is a mean too, and the plasma energy a root mean square.", "In our tests on 19 superconductors, which were without spin–orbit coupling, λ in PBEsol missed the value inferred from experiment by a factor of 1.4 on average.", "It's in PBEsol since the DFT code's linear response in r²SCAN doesn't take spin–orbit coupling."], "caution": "Some of these results are doubtful; see the notes after them.", "values": {"resistivity_300K_microohm_cm": 6.9, "resistivity_by_axis_300K_microohm_cm": {"a": 7.0, "b": 6.9, "c": 6.9}, "resistivity_rise_300K_percent_per_K": 0.36, "resistivity_77K_microohm_cm": 1.0, "resistivity_of_8nm_wire_along_best_of_three_axes_300K_microohm_cm": 14, "current_weighted_mean_free_path_300K_nm": 11, "drude_lifetime_300K_fs": 12, "electronic_thermal_conductivity_by_wiedemann_franz_300K_W_per_m_K": 110, "plasma_energy_eV": 7.6, "plasma_energy_by_axis_eV": {"a": 7.7, "b": 7.8, "c": 7.5}, "root_mean_square_fermi_speed_1e6_m_per_s": 0.69, "states_of_both_spins_at_fermi_level_per_eV_per_atom": 0.78, "electron_phonon_coupling_lambda": 0.38, "transport_electron_phonon_coupling": 0.36, "phonon_energy_below_which_half_of_the_transport_coupling_lies_meV": 18, "phonon_energy_below_which_half_of_the_resistivity_at_77K_lies_meV": 17}, "structure": {"cell": {"a": 3.226, "b": 4.607, "c": 4.518}, "sites": [["Ta", "2a", 0, 0, 0], ["W", "2c", 0.5, 0, 0.5]], "relaxed_in": "r²SCAN", "starting_structure": "a calculated one from the Materials Project"}, "ground_state": {"method": "r²SCAN", "program": "dft", "energy_above_hull_meV_per_atom": 46, "magnetic_order": "none"}, "notes_on_the_results": {"notes": ["The values aren't for the structure given, but for the one to which it relaxes again in PBEsol without spin–orbit coupling, where its volume is 1.8% smaller.", "In μΩ cm, the resistivity is 1207 times the transport coupling, λ_tr, over the square of the plasma energy in eV, times 0.96 for how fully 300 K excites the phonons, and times 0.97 for the rest: the current favours the states that scatter least, and the bands change within kT of the Fermi level. The rise with temperature and the value at 77 K are by Ziman's formula, which at 77 K lay 10 to 80% above the full Boltzmann equation in our tests.", "The wire is a square one along b, the best of three directions at right angles, whose walls scatter every electron diffusely. Wires in other directions may differ: in our two tests on cubic metals, they gave up to 7% more in NiAl, and about twice as much in ReO₃.", "The mean free path isn't scaled to the converged plasma energy, and its convergence with the mesh for the Fermi surface wasn't checked. With an eighth of the points on the mesh for the Fermi surface, the resistivity comes out within 1%, and the wire's differs by 5%. The full mesh's density of states is within 3% of the converged one. The phonons' own mesh wasn't refined.", "The remaining notes are on the crystal's structure and ground state.", "The crystal lies 46 meV per atom above another structure of this formula, one from OQMD in space group Imma."]}, "run_times": {"this_property": ["PBEsol single point (2 atoms, 256 k-points): 5 s on 4 vCPUs (AMD EPYC).", "PBEsol relaxation, 2 runs (2 atoms): 13 s (2,916 k-points, 5 steps) and 29 s (6,912 k-points, 6 steps) on 4 vCPUs (AMD EPYC).", "PBEsol+SOC DFPT electron–phonon coupling with its ground state, Boltzmann resistivity and Eliashberg equations (2 atoms, 864 k-points, 32-point q-mesh, 16,384-point fine k- and q-mesh): 25 min on 60 vCPUs (Intel Xeon).", "Together these used 25 vCPU-hours."]}}